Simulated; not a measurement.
{"formula": "LiBa2ReO6", "space_group": "Fm-3m", "property": "effective masses", "method": {"name": "r²SCAN without spin–orbit coupling or phonons, as the bare bands' conductivity masses, averaged over each edge's carriers at 300 K", "program": "The DFT code and BoltzTraP2 26.3.1", "known_error": "In our tests against HSE06 with spin–orbit coupling, r²SCAN's mean masses were 8% off for the electrons of 12 semiconductors and 13% off for the holes of nine, which were mostly too light."}, "notes": ["The distance to the next band is the least at one k-point, among the states within 0.1 eV of the edge.", "Spin–orbit coupling on its heavy atoms can change the masses markedly.", "The remaining notes are on the crystal's structure and ground state.", "The gap in r²SCAN is typically 20 to 30% too narrow, by our tests."], "values": {"electron_mass_mₑ": 1.1, "electron_density_of_states_mass_mₑ": 2.4, "effective_density_of_conduction_states_at_300_K_per_cm3": 9.1e+19, "conduction_bottom_at": "X", "distance_to_the_next_conduction_band_eV": 0.84, "hole_mass_mₑ": 2.7, "hole_density_of_states_mass_mₑ": 8.9, "effective_density_of_valence_states_at_300_K_per_cm3": 6.6e+20, "valence_top_at": "Γ", "distance_to_the_next_valence_band_eV": 0.0}, "structure": {"cell": {"a": 8.123}, "sites": [["Li", "4a", 0, 0, 0], ["Ba", "8c", 0.25, 0.25, 0.25], ["Re", "4b", 0.5, 0.5, 0.5], ["O", "24e", 0.2685, 0, 0]], "relaxed_in": "r²SCAN", "starting_structure": "a calculated one from the Materials Project"}, "ground_state": {"method": "r²SCAN", "program": "dft", "energy_above_hull_meV_per_atom": 0, "magnetic_order": "none"}, "notes_on_the_results": {"notes": ["Three bands meet at the valence top."]}, "run_times": {"this_property": ["r²SCAN single point with band energies, 3 runs (10 atoms, 4×4×4 k-mesh): from 6 s (bands at 20 k-points) to 13 s (bands at 146 k-points) on 4 vCPUs (AMD EPYC), summing to 31 s.", "r²SCAN single point with band energies, 2 runs (10 atoms, 4×4×4 k-mesh, bands at 320 k-points): 7 to 8 s each on 16 vCPUs (AMD EPYC).", "BoltzTraP2, band interpolation and Boltzmann transport (10 atoms, 7 bands, 248 irreducible k-points): 7 s on 4 vCPUs (AMD EPYC).", "Together these used 6.5 vCPU-minutes."]}}